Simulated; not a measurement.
{"formula": "NaClO3", "space_group": "P2_13", "property": "relaxed structure and ground state", "method": {"name": "PBEsol", "program": "VASP 6.6.1", "in_general": "The crystal is relaxed with density functional theory in VASP, a plane-wave PAW code, using PBEsol, a GGA functional, with spin. DFT starts from a learned potential's guess (PET-MAD or PET-OMat) where that lies near the starting structure, and from the starting structure too where the guess goes far. A few collinear magnetic orders are tried wherever a moment survives, and the relaxation keeps the starting symmetry unless such an order lowers it. All this is at 0 K, for perfectly ordered crystals, without zero-point energy, spin–orbit coupling, a Hubbard U or long-range dispersion forces. VASP gives the energies, forces and stresses, and our own optimiser moves the atoms and the cell, with the stress corrected for the finite cutoff."}, "values": {"volume_Å3_per_atom": 14.25, "density_g_per_cm3": 2.48, "formation_energy_eV_per_atom": -0.755, "band_gap_eV": 5.61, "least_direct_gap_eV": 5.61, "magnetic_order": "none"}, "structure": {"cell": {"a": 6.58}, "sites": [["Na", "4a", 0.0686, 0.0686, 0.0686], ["Cl", "4a", 0.4163, 0.4163, 0.4163], ["O", "12b", 0.0039, 0.1988, 0.4068]], "relaxed_in": "PBEsol", "starting_structure": "a measured one from the Crystallography Open Database", "before_relaxation": {"space_group": "P2_13", "cell": {"a": 6.57}, "sites": [["Na", "4a", 0.064, 0.064, 0.064], ["Cl", "4a", 0.417, 0.417, 0.417], ["O", "12b", 0, 0.197, 0.408]]}}, "measured": ["Measured at an unlisted temperature: a = 6.570 Å (Zeitschrift für Kristallographie 71, 517, 1929; COD 1010216). Cells that old were often given in kX units, and so may be 0.2% too short. The relaxed volume is 0.5% larger. In the measured cell, the relaxed fractional coordinates put every atom within 0.06 Å of its measured place."], "notes_on_the_results": {"notes": ["Relaxed NaClO₃: space group P2_13, 20 atoms in the primitive cell, 14.25 Å³ per atom, 2.48 g/cm³", "Neighbours: Na has 6 O (3 at 2.42 and 3 at 2.48 Å) [NaO₆ octahedron, angles 84 to 105°]. Cl has 3 O at 1.50 Å. O has 1 Cl at 1.50 Å and 2 Na at 2.42 and 2.48 Å.", "Formation energy: −0.755 eV per atom, from bcc Na (space group Im-3m), Cl₂ molecules and O₂ molecules.", "Magnetism: no moments survive from a start with parallel spins.", "Band gap (PBEsol): 5.61 eV, direct, at a point near k = (0.4, 0, 0). Here k is in the reciprocal axes of the conventional cell."]}, "run_times": {"this_calculation": ["VASP, PBEsol single point, 2 runs (20 atoms): 27 s (3×3×3 k-mesh, spin-polarised, light settings) and 35 s (5×5×5 k-mesh) on 32 vCPUs (AMD EPYC).", "The learned potential PET-OMat, finite-difference Hessian to precondition DFT's relaxation (20 atoms): 8 s on 4 vCPUs (AMD EPYC).", "VASP, PBEsol relaxation (20 atoms, 3×3×3 k-mesh, 3 steps): 42 s on 32 vCPUs (AMD EPYC).", "VASP, PBEsol single point with band energies (20 atoms, 32 k-points, bands at 45 k-points): 73 s on 32 vCPUs (AMD EPYC).", "Together these used 95 vCPU-minutes."]}}